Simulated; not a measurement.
{"formula": "Mg16AuAl12", "space_group": "Cm", "property": "electric field gradients and quadrupole couplings", "method": {"name": "r²SCAN", "program": "dft", "known_error": "These runs use's own PAW data, which differ from the ground state's."}, "notes": ["The gradients are for atoms at rest. Vzz is the tensor's principal value of largest size. A coupling is the size of eQVzz/h, for the isotope's tabulated quadrupole moment Q (Stone, IAEA, INDC(NDS)-0833, 2021). A site's number counts its element's sites in the structure's order.", "Spin–orbit coupling is left out, which can move the gradients at and beside Au. In our tests it moved some heavy elements' by next to nothing, and Bi's in Bi₂Se₃ by over half."], "caution": "Some of these results are doubtful; see the notes after them.", "values": {"sites": {"Mg1": {"Vzz_1e21_V_per_m2": -0.46, "asymmetry": 0.63, "isotope": "25Mg", "quadrupole_coupling_size_MHz": 2.19, "highest_NQR_line_MHz": 0.617}, "Mg2": {"Vzz_1e21_V_per_m2": -0.16, "asymmetry": 0.0, "isotope": "25Mg", "quadrupole_coupling_size_MHz": 0.783, "highest_NQR_line_MHz": 0.235}, "Mg3": {"Vzz_1e21_V_per_m2": 0.46, "asymmetry": 0.73, "isotope": "25Mg", "quadrupole_coupling_size_MHz": 2.22, "highest_NQR_line_MHz": 0.615}, "Mg4": {"Vzz_1e21_V_per_m2": 0.17, "asymmetry": 0.39, "isotope": "25Mg", "quadrupole_coupling_size_MHz": 0.808, "highest_NQR_line_MHz": 0.236}, "Mg5": {"Vzz_1e21_V_per_m2": -0.57, "asymmetry": 0.83, "isotope": "25Mg", "quadrupole_coupling_size_MHz": 2.76, "highest_NQR_line_MHz": 0.75}, "Mg6": {"Vzz_1e21_V_per_m2": -0.62, "asymmetry": 0.99, "isotope": "25Mg", "quadrupole_coupling_size_MHz": 2.96, "highest_NQR_line_MHz": 0.785}, "Mg7": {"Vzz_1e21_V_per_m2": -0.41, "asymmetry": 0.67, "isotope": "25Mg", "quadrupole_coupling_size_MHz": 1.97, "highest_NQR_line_MHz": 0.55}, "Mg8": {"Vzz_1e21_V_per_m2": -0.28, "asymmetry": 0.69, "isotope": "25Mg", "quadrupole_coupling_size_MHz": 1.35, "highest_NQR_line_MHz": 0.376}, "Mg9": {"Vzz_1e21_V_per_m2": 0.63, "asymmetry": 0.85, "isotope": "25Mg", "quadrupole_coupling_size_MHz": 3.04, "highest_NQR_line_MHz": 0.823}, "Mg10": {"Vzz_1e21_V_per_m2": 0.59, "asymmetry": 0.99, "isotope": "25Mg", "quadrupole_coupling_size_MHz": 2.85, "highest_NQR_line_MHz": 0.756}, "Au": {"Vzz_1e21_V_per_m2": -11.5, "asymmetry": 0.9, "Vzz_axis": "at 15° to its shortest bond (to Al)", "isotope": "197Au", "quadrupole_coupling_size_MHz": 152, "highest_NQR_line_MHz": 85.7}, "Al1": {"Vzz_1e21_V_per_m2": -0.65, "asymmetry": 0.02, "isotope": "27Al", "quadrupole_coupling_size_MHz": 2.31, "highest_NQR_line_MHz": 0.694}, "Al2": {"Vzz_1e21_V_per_m2": -0.52, "asymmetry": 0.04, "isotope": "27Al", "quadrupole_coupling_size_MHz": 1.84, "highest_NQR_line_MHz": 0.551}, "Al3": {"Vzz_1e21_V_per_m2": 0.44, "asymmetry": 0.63, "isotope": "27Al", "quadrupole_coupling_size_MHz": 1.57, "highest_NQR_line_MHz": 0.443}, "Al4": {"Vzz_1e21_V_per_m2": 0.56, "asymmetry": 0.81, "isotope": "27Al", "quadrupole_coupling_size_MHz": 1.98, "highest_NQR_line_MHz": 0.541}, "Al5": {"Vzz_1e21_V_per_m2": -0.16, "asymmetry": 0.49, "isotope": "27Al", "quadrupole_coupling_size_MHz": 0.57, "highest_NQR_line_MHz": 0.164}, "Al6": {"Vzz_1e21_V_per_m2": -0.6, "asymmetry": 0.83, "isotope": "27Al", "quadrupole_coupling_size_MHz": 2.13, "highest_NQR_line_MHz": 0.578}, "Al7": {"Vzz_1e21_V_per_m2": -0.38, "asymmetry": 0.89, "isotope": "27Al", "quadrupole_coupling_size_MHz": 1.35, "highest_NQR_line_MHz": 0.364}}}, "structure": {"cell": {"a": 10.411, "b": 14.578, "c": 9.006, "beta": 124.38}, "sites": [["Mg", "2a", 0, 0, 0], ["Mg", "2a", 0.0085, 0, 0.3516], ["Mg", "2a", 0.3132, 0, 0.0522], ["Mg", "2a", 0.3745, 0, 0.68], ["Mg", "4b", 0.0191, 0.3103, 0.6599], ["Mg", "4b", 0.0463, 0.3692, 0.3574], ["Mg", "4b", 0.2022, 0.2014, 0.0265], ["Mg", "4b", 0.33, 0.3237, 0.3536], ["Mg", "4b", 0.3489, 0.3402, 0.7465], ["Mg", "4b", 0.4467, 0.1547, 0.9472], ["Au", "2a", 0.673, 0, 0.6941], ["Al", "2a", 0.6412, 0, 0.1739], ["Al", "2a", 0.8217, 0, 0.5343], ["Al", "4b", 0.0981, 0.0936, 0.7105], ["Al", "4b", 0.1857, 0.1859, 0.5277], ["Al", "4b", 0.2305, 0.4066, 0.9849], ["Al", "4b", 0.2674, 0.0918, 0.3321], ["Al", "4b", 0.4979, 0.3128, 0.1603]], "relaxed_in": "r²SCAN", "starting_structure": "a calculated one from the Materials Project"}, "ground_state": {"method": "r²SCAN", "program": "dft", "energy_above_hull_meV_per_atom": 14, "magnetic_order": "none"}, "notes_on_the_results": {"notes": ["By Löwdin's projections in the DFT code, Au's d orbitals hold 9.70 electrons, and dxy + dx²−y² − (dxz + dyz)/2 − dz² is +0.06, with z along the axis of Vzz. These counts move charge from anions to cations, so they compare only between sites with like neighbours, and to about 0.03 electron. A positive imbalance makes Vzz more positive, but uneven p orbitals, which aren't counted, often outweigh it.", "The gradient at Au is less sure than the known error says. Those of linear gold(I) were 11 to 38% too small, and those of square-planar gold(III) up to 1.9 mm/s off, most of all where the measured one is near zero.", "At Mg1, Mg2, Mg3, Mg4, Mg5, Mg6, Mg7, Mg8, Mg9, Mg10, Al1, Al2, Al3, Al4, Al5, Al6 and Al7, a coarser mesh of k-points may change the gradient by up to a quarter, or by 0.04 × 10²¹ V/m² where it is small.", "Where the asymmetry is near 1, Vzz's sign and axis say little.", "The remaining notes are on the crystal's structure and ground state.", "The crystal's relaxation began in space group P1 with 29 atoms in the primitive cell, and ended within 0.03 Å of the higher symmetry of space group Cm.", "Learned potentials relaxed some other structures of this formula and put them higher, and DFT didn't calculate them, so one may still be lower."]}, "run_times": {"this_property": ["r²SCAN single point with electric field gradients (29 atoms, 6×6×6 k-mesh): 2.5 min on 16 vCPUs (Intel Xeon).", "r²SCAN single point with electric field gradients on a coarser k-mesh as a check (29 atoms, 120 k-points): 3.3 min on 4 vCPUs (Intel Xeon).", "r²SCAN single point (29 atoms, 180 k-points): 79 s on 16 vCPUs (AMD EPYC).", "Together these used 74 vCPU-minutes."]}}